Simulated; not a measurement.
{"formula": "Ba2Sc2Mg15", "space_group": "R-3m", "property": "magnetic moments under pressure", "method": {"name": "r²SCAN, from cells of slightly less and more volume with the shape and atoms relaxed, at 0 K", "program": "dft", "known_error": "In our tests of r²SCAN on three strongly magnetic metals, the net moment's fall with pressure was within 12% of the measured one in two of them, but three times too small in YFe₂, and in 29 crystals whose d ln m/d ln V was 1 or more, another meta-GGA found no magnetic order in half, and typically differed by a factor of two in the rest."}, "notes": ["The remaining notes are on the crystal's structure and ground state.", "r²SCAN can give a metal moments that are too large, or that the real one lacks, and can choose the wrong order."], "caution": "The crystal's structure or ground state is in some doubt; see the notes after the results.", "values": {"log_moment_slope_with_log_volume": 0.88, "hydrostatic_bulk_modulus_GPa": 32.6}, "structure": {"cell": {"a": 10.71, "c": 15.515}, "sites": [["Ba", "6c", 0, 0, 0.3393], ["Sc", "6c", 0, 0, 0.0966], ["Mg", "9d", 0.5, 0, 0.5], ["Mg", "18f", 0.2865, 0, 0], ["Mg", "18h", 0.1652, 0.8348, 0.1821]], "relaxed_in": "r²SCAN", "starting_structure": "a calculated one from the Alexandria database"}, "ground_state": {"method": "r²SCAN", "program": "dft", "energy_above_hull_meV_per_atom": 27, "magnetic_order": "ferromagnetic", "kind_of_order_is_decided_in_this_method": false}, "notes_on_the_results": {"notes": ["With 2% less and more volume (steps of 0.02 in ln V), and the shape and atoms relaxed, in the same magnetic order, the pressure changes by +0.68 and −0.63 GPa, which is a bulk modulus of 32.6 GPa. Each 1% of volume changes a by 0.32% and c by 0.36%.", "The integral of the spin density's size, which is 0.10 μB per atom, changes by −1.69% when squeezed and by +1.84% when stretched, so d ln m/d ln V is 0.88. The net moment changes by −0.032 and +0.035 μB per formula unit.", "The remaining notes are on the crystal's structure and ground state.", "The magnetic order is undecided, since the lowest states are too close to rank with confidence."]}, "run_times": {"this_property": ["r²SCAN relaxation in a fixed cell, 5 runs (19 atoms, 6×6×6 k-mesh, spin-polarised): from 25 s (1 step) to 73 s (3 steps) on 16 vCPUs, summing to 4.5 min."]}}